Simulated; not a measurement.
{"formula": "SrPd2Sn2", "space_group": "I4/mmm", "property": "electric field gradients and quadrupole couplings", "method": {"name": "r²SCAN", "program": "our DFT code", "known_error": "In our tests on 74 crystals, 83 quadrupole couplings of various elements lay typically 10% from the measured ones, and within 25% four times in five, though small ones can be far off."}, "notes": ["The gradients are for atoms at rest. Vzz is the tensor's principal value of largest size. A coupling is the size of eQVzz/h, for the isotope's tabulated quadrupole moment Q (Stone, IAEA, INDC(NDS)-0833, 2021).", "Spin–orbit coupling is left out, which can move the gradients at and beside Sn. In our tests it moved some heavy elements' by next to nothing, and Bi's in Bi₂Se₃ by over half.", "The gradient at Pd is what is left of large parts that cancel. In our repeats of gradients over 0.3 × 10²¹ V/m² that passed our other checks, our DFT code's and VASP's sizes differed by over a quarter at 3 of 36 sites of Pd and 12 of 55 of Pt."], "caution": "Some of these results are doubtful; see the notes after them.", "values": {"sites": {"Sr": {"Vzz_1e21_V_per_m2": -1.92, "asymmetry": 0.0, "isotope": "87Sr", "quadrupole_coupling_size_MHz": 14.2, "highest_NQR_line_MHz": 2.37}, "Pd": {"Vzz_1e21_V_per_m2": 1.84, "asymmetry": 0.0, "Vzz_axis": "along c", "isotope": "105Pd", "quadrupole_coupling_size_MHz": 29.3, "highest_NQR_line_MHz": 8.8}, "Sn": {"Vzz_1e21_V_per_m2": 9.92, "asymmetry": 0.0}}}, "structure": {"cell": {"a": 4.697, "c": 10.821}, "sites": [["Sr", "2a", 0, 0, 0], ["Pd", "4d", 0, 0.5, 0.25], ["Sn", "4e", 0, 0, 0.3642]], "relaxed_in": "r²SCAN", "starting_structure": "a calculated one from the Alexandria database"}, "ground_state": {"method": "r²SCAN", "program": "our DFT code", "energy_above_hull_meV_per_atom": 26, "magnetic_order": "none"}, "notes_on_the_results": {"notes": ["By Löwdin's projections, Pd's d orbitals hold 9.38 electrons, and dxy + dx²−y² − (dxz + dyz)/2 − dz² is −0.03, with z along the axis of Vzz. These counts move charge from anions to cations, so they compare only between sites with like neighbours, and to about 0.03 electron. A positive imbalance makes Vzz more positive, but uneven p orbitals, which aren't counted, often outweigh it.", "At Sr and Sn, a coarser mesh of k-points may change the gradient by up to a quarter, or by 0.04 × 10²¹ V/m² where it is small.", "The remaining notes are on the crystal's structure and ground state.", "The crystal lies 26 meV per atom above another structure of this formula, one from OQMD in space group P2_1/m."]}, "run_times": {"this_property": ["Our DFT code, r²SCAN single point with electric field gradients (5 atoms, 3,888 k-points): 22 s on 16 vCPUs (Intel Xeon).", "Our DFT code, r²SCAN single point with electric field gradients (5 atoms, 1,600 k-points): 24 s on 4 vCPUs (Intel Xeon).", "Our DFT code, r²SCAN single point (5 atoms, 864 k-points): 23 s on 4 vCPUs (Intel Xeon).", "Together these used 9.0 vCPU-minutes."]}}